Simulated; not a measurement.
{"formula": "Y2ScGaO", "space_group": "P4/mmm", "property": "electric field gradients and quadrupole couplings", "method": {"name": "r²SCAN", "program": "dft", "known_error": "In our tests on 74 crystals, 83 quadrupole couplings of various elements lay typically 10% from the measured ones, and within 25% four times in five, though small ones can be far off."}, "notes": ["The gradients are for atoms at rest. Vzz is the tensor's principal value of largest size. A coupling is the size of eQVzz/h, for the isotope's tabulated quadrupole moment Q (Stone, IAEA, INDC(NDS)-0833, 2021)."], "caution": "Some of these results are doubtful; see the notes after them.", "structure": {"cell": {"a": 4.719, "c": 4.326}, "sites": [["Y", "2e", 0, 0.5, 0.5], ["Sc", "1a", 0, 0, 0], ["Ga", "1c", 0.5, 0.5, 0], ["O", "1b", 0, 0, 0.5]], "relaxed_in": "r²SCAN", "starting_structure": "a calculated one from the Alexandria database"}, "values": {"sites": {"Y": {"Vzz_1e21_V_per_m2": -2.98, "asymmetry": 0.18}, "Sc": {"Vzz_1e21_V_per_m2": -5.41, "asymmetry": 0.0, "isotope": "45Sc", "quadrupole_coupling_size_MHz": 28.8, "highest_NQR_line_MHz": 6.17}, "Ga": {"Vzz_1e21_V_per_m2": -2.93, "asymmetry": 0.0, "Vzz_axis": "along c", "isotope": "69Ga", "quadrupole_coupling_size_MHz": 12.1, "highest_NQR_line_MHz": 6.06}, "O": {"Vzz_1e21_V_per_m2": -0.8, "asymmetry": 0.0, "isotope": "17O", "quadrupole_coupling_size_MHz": 0.495, "highest_NQR_line_MHz": 0.149}}}, "ground_state": {"method": "r²SCAN", "program": "dft", "energy_above_hull_meV_per_atom": 109, "magnetic_order": "none"}, "notes_on_the_results": {"notes": ["By Löwdin's projections, Ga's p orbital along the axis of Vzz holds 0.92 electrons, and the two across it 0.90 each on average. These counts move charge from anions to cations, so they compare only between sites with like neighbours, and to about 0.03 electron. In our tests an imbalance of under 0.2 electron followed the gradient poorly.", "At Y, Sc and O, a coarser mesh of k-points may change the gradient by up to a quarter, or by 0.04 × 10²¹ V/m² where it is small."]}, "run_times": {"this_property": ["r²SCAN single point with electric field gradients, 2 runs (5 atoms): 30 s (1,936 k-points) and 50 s (4,056 k-points) on 4 vCPUs (Intel Xeon).", "r²SCAN single point (5 atoms, 896 k-points): 20 s on 4 vCPUs (Intel Xeon).", "Together these used 6.7 vCPU-minutes."]}}